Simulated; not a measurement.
{"formula": "Na3Sb", "space_group": "P6_3/mmc", "property": "relaxed structure and ground state", "method": {"name": "PBE+D3", "program": "dft", "in_general": "The crystal is relaxed with density functional theory in a plane-wave PAW code, using PBE+D3, with spin. That is PBE, a GGA functional, with the D3(BJ) correction for dispersion forces. DFT starts from a learned potential's guess (PET-MAD or PET-OMat) where that lies near the starting structure, and from the starting structure too where the guess goes far. A few collinear magnetic orders are tried wherever a moment survives, and the relaxation keeps the starting symmetry unless such an order lowers it. All this is at 0 K, for perfectly ordered crystals, without zero-point energy, spin–orbit coupling or a Hubbard U."}, "structure": {"cell": {"a": 5.254, "c": 9.317}, "sites": [["Na", "2b", 0, 0, 0.25], ["Na", "4f", "1/3", "2/3", 0.583], ["Sb", "2c", "1/3", "2/3", 0.25]], "relaxed_in": "PBE+D3", "starting_structure": "a measured one from the Crystallography Open Database", "before_relaxation": {"space_group": "P6_3/mmc", "cell": {"a": 5.355, "c": 9.496}, "sites": [["Na", "2b", 0, 0, 0.25], ["Na", "4f", "1/3", "2/3", 0.583], ["Sb", "2c", "1/3", "2/3", 0.25]]}}, "values": {"volume_Å3_per_atom": 27.84, "density_g_per_cm3": 2.84, "formation_energy_eV_per_atom": -0.454, "band_gap_eV": 0.57, "least_direct_gap_eV": 0.57, "magnetic_order": "none"}, "measured": ["Measured at an unlisted temperature: a = 5.355 Å and c = 9.496 Å (Zeitschrift für Physikalische Chemie, Abteilung B: Chemie der Elementarprozesse, Aufbau der Materie 37, 323, 1937; COD 1010292). Cells that old were often given in kX units, and so may be 0.2% too short. The relaxed volume is 5.5% smaller. In the measured cell, the relaxed fractional coordinates put every atom within 0.01 Å of its measured place."], "notes_on_the_results": {"notes": ["Relaxed Na₃Sb: space group P6_3/mmc, 8 atoms in the primitive cell, 27.84 Å³ per atom, 2.84 g/cm³", "Neighbours: Na1 has 3 Sb at 3.03 Å and 6 Na at 3.41 Å. Na2 has 4 Sb (1 at 3.10 and 3 at 3.41 Å) and 7 Na (1 at 3.11 and 6 at 3.41 Å). Sb has 11 Na (3 at 3.03, 2 at 3.10 and 6 at 3.41 Å).", "Formation energy: −0.454 eV per atom, from bcc Na (space group Im-3m) and rhombohedral Sb (space group R-3m).", "Magnetism: no moments survive from a start with parallel spins.", "Band gap (PBE+D3): 0.57 eV, direct, at Γ."]}, "run_times": {"this_calculation": ["PBE+D3 single point, 2 runs (8 atoms): 4 s (75 k-points, spin-polarised) and 5 s (196 k-points) on 4 vCPUs (Intel Xeon).", "PBE+D3 relaxation (8 atoms, 108 k-points, 5 steps): 8 s on 4 vCPUs (Intel Xeon).", "PBE+D3 single point with band energies, 2 runs (8 atoms, 144 k-points): 4 s (bands at 3 k-points) and 10 s (bands at 64 k-points) on 4 vCPUs (Intel Xeon).", "s-dftd3, D3 dispersion energies at several volumes (8 atoms): 1 s on 4 vCPUs (AMD EPYC).", "Together these used 2.1 vCPU-minutes."]}}